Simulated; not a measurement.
{"formula": "C14H14F2N2NiO10S2", "space_group": "P-1", "property": "orbital make-up of the electronic states", "method": {"name": "r²SCAN+rVV10, with Löwdin's projections of the states", "program": "our DFT code", "known_error": "In our tests on 61 crystals, our DFT code and VASP agreed within 0.05 eV on a centre and 1 point on a share nine times in ten, but another choice of orbitals often changes a share by 10 to 60% of itself, and typically moves a centre by 0.1 eV, or by 0.3 for an early metal's d and 0.7 for a metal's p."}, "notes": ["Our DFT code projects the states on free atoms' orbitals, made orthogonal by Löwdin's method, and our own script averages over energy, so counts and shares are approximate.", "A shell's centre is the mean energy of the middle 80% of its filled states, over all its element's atoms, and its marks are the means around their 10% and 90% points. Its count includes its share of the bonds, so a formally empty shell has one too.", "Energies are from the valence-band top, and states are counted down to −12 eV. A shell may have gaps between its marks, so its centre is a mean and needn't be a level. Weight in a distant band can pull a mark far out, and the centre too.", "The shares of the highest filled and the lowest empty state are means over any states that are degenerate with them. Those within 0.3 eV can differ, since a flatter band nearby can outweigh that state.", "The rest of the states lies in shells that aren't named, such as most elements' outer s, or in no orbital, as between the atoms. Most metals' empty p shells aren't projected on, so their neighbours' counts and shares take in part of that weight.", "The remaining notes are on the crystal's structure and ground state.", "Without a U, the gap in r²SCAN+rVV10 of a compound with moments on an open d shell can be several times too narrow.", "r²SCAN+rVV10 can choose the wrong magnetic order, or give one to a crystal that really has none."], "caution": "Some of these results are doubtful; see the notes after them.", "structure": {"cell": {"a": 6.914, "b": 7.791, "c": 9.463, "alpha": 100.35, "beta": 106.07, "gamma": 111.8}, "sites": [["N", "2i", 0.2582, 0.1403, 0.2137], ["H", "2i", 0.0181, 0.6056, 0.1828], ["H", "2i", 0.0556, 0.7133, 0.4612], ["H", "2i", 0.0783, 0.7621, 0.841], ["H", "2i", 0.2479, 0.818, 0.0095], ["H", "2i", 0.2653, 0.0945, 0.8465], ["H", "2i", 0.3339, 0.2795, 0.9785], ["H", "2i", 0.3077, 0.3322, 0.6691], ["Ni", "1a", 0, 0, 0], ["C", "2i", 0.1716, 0.6429, 0.2781], ["C", "2i", 0.1926, 0.7039, 0.4317], ["C", "2i", 0.2242, 0.1992, 0.3452], ["C", "2i", 0.3516, 0.6298, 0.2474], ["C", "2i", 0.3967, 0.7522, 0.5462], ["C", "2i", 0.4241, 0.2584, 0.4874], ["C", "2i", 0.4435, 0.3212, 0.6391], ["O", "2i", 0.0486, 0.2045, 0.3468], ["O", "2i", 0.0927, 0.7839, 0.9493], ["O", "2i", 0.2042, 0.1684, 0.8988], ["O", "2i", 0.3658, 0.668, 0.8021], ["O", "2i", 0.4788, 0.0074, 0.8131], ["S", "2i", 0.4833, 0.8248, 0.7498], ["F", "2i", 0.3288, 0.5698, 0.0985]], "relaxed_in": "r²SCAN+rVV10", "starting_structure": "a measured one from the Crystallography Open Database"}, "values": {"filled_shells": {"N 2p": {"electrons_per_atom": 3.8, "centre_eV": -3.92, "lower_mark_eV": -9.3, "upper_mark_eV": -0.7}, "H 1s": {"electrons_per_atom": 0.5, "centre_eV": -6.9, "lower_mark_eV": -9.6, "upper_mark_eV": -3.9}, "Ni 3d": {"electrons_per_atom": 8.3, "centre_eV": -1.24, "lower_mark_eV": -4.4, "upper_mark_eV": -0.1}, "C 2p": {"electrons_per_atom": 2.6, "centre_eV": -5.25, "lower_mark_eV": -9.9, "upper_mark_eV": -1.2}, "O 2p": {"electrons_per_atom": 4.8, "centre_eV": -4.27, "lower_mark_eV": -8.0, "upper_mark_eV": -1.4}, "S 3p": {"electrons_per_atom": 1.5, "centre_eV": -7.53, "lower_mark_eV": -10.4, "upper_mark_eV": -4.4}, "F 2p": {"electrons_per_atom": 5.2, "centre_eV": -6.11, "lower_mark_eV": -9.3, "upper_mark_eV": -3.3}}, "shares_within_0.3_eV_of_the_valence_band_top_percent": {"Ni 3d": 65, "O 2p": 14, "N 2p": 12, "C 2p": 4, "the rest": 4}, "shares_within_0.3_eV_of_the_conduction_band_bottom_percent": {"C 2p": 70, "O 2p": 14, "N 2p": 5, "Ni 3d": 3, "S 3p": 3, "H 1s": 1, "F 2p": 1, "the rest": 4}, "shares_of_the_highest_filled_state_percent": {"Ni 3d": 62, "N 2p": 16, "O 2p": 10, "C 2p": 10, "the rest": 1}, "shares_of_the_lowest_empty_state_percent": {"C 2p": 72, "O 2p": 14, "N 2p": 5, "S 3p": 3, "H 1s": 2, "the rest": 5}, "other_spins_edge_below_the_valence_band_top_eV": 0.06, "other_spins_edge_above_the_conduction_band_bottom_eV": 0.0, "top_and_bottom_have_opposite_spins": true}, "ground_state": {"method": "r²SCAN+rVV10", "program": "our DFT code", "energy_above_hull_meV_per_atom": 237, "magnetic_order": "ferromagnetic", "kind_of_order_is_decided_in_this_method": false}, "notes_on_the_results": {"notes": ["What a shell has below the lowest energy that is counted, as in the 2s bands of N, O and F, is left out, so its count can be short. That limit may run through a band here, so the marks and centres of S 3p may depend on it.", "The remaining notes are on the crystal's structure and ground state.", "Its volume ends 5% smaller than in the measured structure from which it began. The calculation leaves out thermal and zero-point expansion.", "The magnetic order is undecided, since the lowest states are too close to rank with confidence."]}, "run_times": {"this_property": ["Our DFT code, r²SCAN+rVV10 single point with density of states (45 atoms, 60 k-points, 560-point k-mesh for the density of states, spin-polarised): 12 min on 16 vCPUs (Intel Xeon)."]}}